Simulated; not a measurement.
{"formula": "SrCoHf2N4", "space_group": "Cmcm", "property": "refractive index and optical absorption", "method": {"name": "r²SCAN by independent particles, moved to HSE06's gap, without excitons, local fields, phonons or spin–orbit coupling", "program": "dft", "known_error": "We have no test on magnets, and in our tests on 54 other crystals with direct gaps over 1.2 eV, it missed the refractive index measured below the gap by 3% on average."}, "notes": ["HSE06 can open a false gap in a magnetic chalcogenide, pnictide or intermetallic compound of V, Cr, Fe, Co or Ni that is really a metal, or make a real gap far too wide: in one of our tests three times the measured one.", "The onsets share the error of HSE06's gap. In our tests on 44 magnetic insulators of 3d metals, HSE06 missed the measured gap, mostly an edge of absorption, by 0.7 eV on average, and was usually too wide.", "The remaining notes are on the crystal's structure and ground state.", "r²SCAN can choose the wrong magnetic order, or give one to a crystal that really has none."], "caution": "Some of these results are doubtful; see the notes after them.", "structure": {"cell": {"a": 3.269, "b": 11.086, "c": 11.231}, "sites": [["Sr", "4c", 0, 0.1021, 0.25], ["Co", "4c", 0, 0.8352, 0.25], ["Hf", "8f", 0, 0.3658, 0.0509], ["N", "4a", 0, 0, 0], ["N", "4c", 0, 0.4261, 0.25], ["N", "8f", 0, 0.2591, 0.6053]], "relaxed_in": "r²SCAN", "starting_structure": "a calculated one from the Alexandria database"}, "values": {"refractive_index_at_long_wavelengths": 3.29, "electronic_permittivity": 10.9, "refractive_index_at_589_nm": 3.08, "refractive_index_at_589_nm_by_polarisation": {"along a": 3.3, "along b": 3.0, "along c": 3.19}, "birefringence_at_long_wavelengths": 0.479, "birefringence_at_589_nm": 0.456, "abbe_number": null, "onset_of_direct_absorption_at_1_per_μm_eV": 1.56, "onset_above_band_gap_eV": 0.44, "onset_of_direct_absorption_at_10_per_μm_eV": 1.67, "direct_absorption_at_589_nm_per_μm": 38, "efficiency_of_an_ideal_solar_cell_0.5_μm_thick_by_direct_absorption_percent": 20.5}, "ground_state": {"method": "r²SCAN", "program": "dft", "energy_above_hull_meV_per_atom": 0, "magnetic_order": "antiferromagnetic"}, "notes_on_the_results": {"notes": ["Every transition is moved up by 0.84 eV, which makes the least direct gap 1.41 eV, as in HSE06. The band gap in HSE06 is 1.12 eV, and without phonons nothing is absorbed between the two.", "The transition across r²SCAN's least direct gap is forbidden or nearly so: its Kane energy 2|p|²/m is under 0.01 eV. The first transition at that point whose mean Kane energy is 1 eV or more lies 1.75 eV higher.", "Some polarisation reaches 1 per μm at 1.54 eV, and at 1.64 eV all of them do, a spread of 0.10 eV. By axis, it is first reached at 1.61 eV along a, 1.54 eV along b and 1.64 eV along c.", "Up to 8 eV, the mean ε₂, smoothed by 0.1 eV, has peaks of 14 at 1.8 eV, 7.6 at 3.0 eV and 6.9 at 5.7 eV.", "Light of 589 nm lies above the direct gap, so the index there is the real part of a complex one, which we haven't tested and which can change fast with the wavelength. The mean index doesn't rise from 656 nm to 486, where it is 3.31 and 2.75, so it has no Abbe number.", "Sunlight (AM1.5G) offers 43.9 mA/cm² above the band gap of 1.12 eV, of which a film 500 nm thick on a mirror, with no reflection at its front, absorbs 27.4 by direct transitions. With only the radiative loss of a perfect absorber with that gap, a film's efficiency would be 20.5%. That is as uncertain as the absorption near the edge.", "The shift exceeds the gap that it corrects, so the strength of the absorption near the edge is uncertain. Where that absorption is strong, the index is uncertain too, even at long wavelengths. In a magnet one shift for all transitions is crude, and those within an ion's own shell, which colour many such crystals, are missing. Its magnetic order, with its orbitals, has less symmetry than the given structure, and so adds to any difference between polarisations. Domains, or warmth, would average that part out.", "The order of its spins splits polarisations that the given structure makes alike, so the spread of the onsets is unsure, and the birefringence may owe something to that order.", "The remaining notes are on the crystal's structure and ground state.", "In its magnetic order, a distortion strains the crystal by up to 0.2% and shifts atoms by up to 0.02 Å, which is averaged out in the structure that is given.", "Without a U, the gap in r²SCAN of a compound with moments on an open d shell can be several times too narrow."]}, "run_times": {"this_property": ["HSE06 single point with band energies (32 atoms, 18 k-points, bands at 10 k-points, spin-polarised): 69 s on 32 vCPUs (AMD EPYC).", "r²SCAN single point with independent-particle optics (32 atoms, 100 k-points, 50-point k-mesh for the optics, 368 bands, k·p interpolation between the k-points, spin-polarised): 5.3 min on 16 vCPUs (AMD EPYC).", "r²SCAN single point with independent-particle optics (32 atoms, 100 k-points, 1 k-point for the optics, 121 empty bands, spin-polarised): 96 s on 16 vCPUs (AMD EPYC).", "Together these used 2.5 vCPU-hours."]}}